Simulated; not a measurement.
{"formula": "Sc2IrO6", "space_group": "P4_2/mnm", "property": "magnetic ordering temperature, exchange couplings and magnons", "method": {"name": "r²SCAN linear response, with a classical Monte Carlo", "program": "The DFT code and UppASD 6.0.2", "known_error": "On insulators it came within a fifth of the measured ordering temperature for 10 of 16 in our first test, but within a quarter for only 3 of 11 in a second, where it gave 0.5 to 5 times the measured one."}, "notes": ["These values belong to the calculated collinear order, which may well not be the real one, and another order would have others.", "The spins are turned slightly, with all the electrons free to relax, and the energy is mapped on E = −Σ J e·e over pairs of unit vectors, so a positive J favours parallel spins.", "The response is on a k-mesh of 64 points, with 372 empty bands and a smearing of 0.05 eV.", "The model leaves out anisotropy, which can hold a collinear order against a small gain.", "The Curie–Weiss temperature is much rougher than an ordering temperature, and can have the wrong sign where couplings compete.", "A coupling's neighbours are the number of such pairs that an atom of its first site has, on average.", "With the same couplings, quantum spins S would have mean-field and Curie–Weiss temperatures (S + 1)/S times as large as these classical ones.", "An element's sites are numbered as they come in the structure.", "The values leave out spin–orbit coupling.", "The remaining notes are on the crystal's structure and ground state.", "The ground state's band edges weren't searched for again with spin–orbit coupling, so its gap with that may be too wide. The ground state's two gaps alone don't show whether spin–orbit coupling has inverted the bands.", "The magnetic orders were compared without spin–orbit coupling, which is strong on Ir, and can change which is lowest.", "r²SCAN can choose the wrong magnetic order, or give one to a crystal that really has none."], "caution": "Some of these results are doubtful; see the notes after them.", "structure": {"cell": {"a": 4.741, "c": 9.351}, "sites": [["Sc", "4e", 0, 0, 0.3332], ["Ir", "2a", 0, 0, 0], ["O", "4f", 0.2887, 0.2887, 0], ["O", "8j", 0.3097, 0.3097, 0.3467]], "relaxed_in": "r²SCAN", "starting_structure": "a calculated one from the Alexandria database"}, "values": {"neel_temperature_K": 64, "mean_field_temperature_K": 167, "curie_weiss_temperature_K": -270, "model_keeps_the_order": false, "magnon_bandwidth_meV": null, "mean_spins_with_what_they_induce_μB": {"Ir": 2.74}, "chief_couplings": [{"pair": "Ir–Ir", "distance_Å": 4.74, "neighbours": 4, "spins": "opposed", "J_meV": -13.2}, {"pair": "Ir–Ir", "distance_Å": 5.75, "neighbours": 8, "spins": "half opposed", "J_meV": -0.6}, {"pair": "Ir–Ir", "distance_Å": 6.7, "neighbours": 2, "spins": "parallel", "J_meV": -4.9}, {"pair": "Ir–Ir", "distance_Å": 6.7, "neighbours": 2, "spins": "parallel", "J_meV": -0.6}, {"pair": "Ir–Ir", "distance_Å": 8.83, "neighbours": 16, "spins": "half opposed", "J_meV": -0.15}]}, "ground_state": {"method": "r²SCAN", "program": "dft", "energy_above_hull_meV_per_atom": 47, "magnetic_order": "antiferromagnetic"}, "notes_on_the_results": {"notes": ["In this calculation it is an insulator. That is judged on a k-mesh, between whose points so narrow a gap may close. The moments on O1 (0.13 μB) and O2 (0.17 μB) count as induced, and not as spins.", "All of one atom's couplings add up to: Ir +42.3 meV. In such a sum each counts as positive where it favours this order. The model fades them out between 7 and 14 Å, and each sum is of the faded ones, though the chief couplings are given whole. In the model, parallel spins lie 56 meV per spin above this order, with the structure held.", "Cooled in UppASD, the model ends in a spiral or canted state, 0.11 meV per spin below this order. That gain is 0.5% of the cooled state's energy. In that state the Ir–Ir pairs at 5.75 Å that are opposed in this order have a mean cosine of 0.00, and the Ir–Ir pairs at 5.75 Å that are parallel in this order have a mean cosine of 0.00.", "In a classical Monte Carlo (UppASD) the cooled state orders at 64 K, against 167 K in mean field. That state isn't the collinear order that was calculated, but is nearly level with it and has no net moment either, so its temperatures are taken for the crystal's. In one direction its order has next to no stiffness, since its layers or chains are hardly coupled or since couplings cancel, and a lone layer or chain of such spins never quite orders. So the Monte Carlo's figure is only an estimate: the temperature at which the order spreads across the finite sample that was simulated, or across one of its layers. Whether and where the real crystal orders would depend on its anisotropy and on quantum fluctuations, which are left out.", "The remaining notes are on the crystal's structure and ground state.", "Without a U, the gap in r²SCAN of a compound with moments on an open d shell can be several times too narrow."]}, "run_times": {"this_property": ["r²SCAN single point (36 atoms, 36 k-points, spin-polarised, light settings): 7 s on 16 vCPUs (AMD EPYC).", "r²SCAN single point with exchange couplings (36 atoms, 64 k-points, spin-polarised): 12 min on 16 vCPUs (AMD EPYC).", "UppASD, classical Heisenberg Monte Carlo temperature scan with the model's ground state (4 spins and 196 couplings per cell, supercells of some thousands of spins): 1.7 min on 16 vCPUs (AMD EPYC).", "Together these used 3.5 vCPU-hours."]}}